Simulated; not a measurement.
{"formula": "Cr3SCl7", "space_group": "P3m1", "property": "magnetic ground state among collinear orders", "method": {"name": "r²SCAN+U+rVV10 (U = 1 eV on Cr)", "program": "dft", "known_error": "On oxides and halides with a U in our tests, it told rightly whether a magnet has a net moment or is an antiferromagnet in 158 of 184, missed measured ordered moments by 0.3 μB on average, and gave an order to 10 of 11 that really have none. Its competing phases and elements may have used any of our builds. Put on one zero, their energies agreed within 0.13 meV per atom in nine of ten, but about one magnetic run in fifty ended in another state."}, "notes": ["The moments are spins alone, and a site's is that within a sphere whose radius is about 0.4 of its atom's shortest bond.", "In our tests on five chlorides and bromides, the gap in r²SCAN with a U was up to 1.5 eV too narrow."], "caution": "Some of these results are doubtful; see the notes after them.", "structure": {"cell": {"a": 6.896, "c": 5.729}, "sites": [["Cr", "3d", 0.1633, 0.8367, 0], ["S", "1a", 0, 0, 0.2257], ["Cl", "1b", "1/3", "2/3", 0.7543], ["Cl", "3d", 0.4943, 0.5057, 0.2252], ["Cl", "3d", 0.839, 0.161, 0.7657]], "relaxed_in": "r²SCAN+U+rVV10 (U = 1 eV on Cr)", "starting_structure": "a calculated one, made by putting other elements into a structure from the Materials Project or the Crystallography Open Database and relaxing it with the learned potential PET-OMat"}, "values": {"magnetic_order": "ferromagnetic", "kind_of_order_is_decided_in_this_method": true, "net_moment_μB_per_formula_unit": 9.0, "magnetisation_T": 0.44, "site_moments_μB": {"Cr": 2.79, "S": -0.18}, "list_of_orders": [{"order": "parallel spins", "energy_meV_per_magnetic_atom": 0}, {"order": "spins opposed in none of the Cr–Cr pairs at 3.38 Å, none at 3.52 Å and all at 5.73 Å", "energy_meV_per_magnetic_atom": 0.6}, {"order": "spins opposed in none of the Cr–Cr pairs at 3.38 Å, 2/3 at 3.52 Å and none at 5.73 Å", "energy_meV_per_magnetic_atom": 3.7}, {"order": "spins opposed in none of the Cr–Cr pairs at 3.38 Å, 2/3 at 3.52 Å and all at 5.73 Å", "energy_meV_per_magnetic_atom": 4.1}]}, "ground_state": {"method": "r²SCAN+U+rVV10", "program": "dft", "energy_above_hull_meV_per_atom": 14}, "notes_on_the_results": {"notes": ["By their coarse meshes of k-points, the list's energies can be several meV off.", "This is the lowest state found from 15 collinear starts. The list's distances and energies, per Cr, are from rougher runs with fewer k-points, on the structure relaxed from parallel spins. With the full k-points, and relaxed only where that promised a gain, the best other state lies 0.6 meV per Cr higher. The list leaves out further states, from +25 up."]}}